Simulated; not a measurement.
{"formula": "BaPdAs2", "space_group": "Cmcm", "property": "Seebeck coefficient against doping and temperature", "of": {"carriers": "electrons"}, "method": {"name": "Boltzmann equation at a constant relaxation time, on HSE06's bands with spin–orbit coupling, as our own script fitted them to its levels and r²SCAN's", "program": "The DFT code and BoltzTraP2 26.3.1", "known_error": "In our tests on five undoped semimetals at 300 K, it had the wrong sign in two, and missed the measured coefficients by 8 to 79 μV/K, while it gave another, Fe₂VAl, a false gap of about 1 eV. In later tests with the DFT code on ScAs and WSi₂, whose bands overlap by over 1 eV, it had the right signs, and missed their small coefficients by up to 7 μV/K. Our only test on a doped crystal whose bands overlap by over 0.1 eV in r²SCAN was Cu₃SbSe₄, which is really a semiconductor, and there it missed measured coefficients by up to 370 μV/K."}, "notes": ["Each mass is that of one parabolic band with as many electrons and the same conductivity or Seebeck coefficient. Those are of the electrons alone, and count the undoped crystal's own among them.", "The values without an axis are for grains of all orientations side by side.", "While one sign of carrier conducts, the coefficient depends on how the relaxation time changes with energy, and not on its length. The second set of values has scattering in proportion to the density of states, which in doped crystals missed measurements by more, nearly always falling short, and sometimes had the wrong sign. Among undoped semimetals it had the measured sign in CoSi, NbP, NbAs, TaAs and ScAs, but on r²SCAN's bands not in Fe₂VAl.", "Doping only moves the Fermi level in the static crystal's bands, which is crude at 10²¹ per cm³. Phonon drag and polarons are left out, and whether the crystal can be so doped or so heated isn't calculated."], "caution": "Some of these results are doubtful; see the notes after them.", "values": {"net_doping_per_cm3": [1e+18, 1e+19, 1e+20, 1e+21], "seebeck_coefficient_microvolt_per_K": {"300 K": [0, 0, 1, 2], "600 K": [2, 2, 2, 0], "900 K": [-1, -1, -1, -5]}, "seebeck_coefficient_with_scattering_by_density_of_states_microvolt_per_K": {"300 K": [-7, -7, -7, -6], "600 K": [-16, -16, -15, -6], "900 K": [-19, -19, -18, -7]}, "seebeck_coefficient_by_axis_microvolt_per_K": {"a": {"300 K": [14, 14, 15, 18], "600 K": [29, 29, 29, 22], "900 K": [31, 31, 31, 18]}, "b": {"300 K": [-6, -6, -5, 2], "600 K": [-6, -6, -5, 1], "900 K": [-4, -4, -4, 1]}, "c": {"300 K": [-7, -7, -7, -6], "600 K": [-13, -13, -13, -11], "900 K": [-20, -20, -20, -17]}}, "conductivity_over_relaxation_time_1e18_per_ohm_m_s": {"300 K": [280, 280, 280, 270], "600 K": [280, 280, 280, 280], "900 K": [280, 280, 280, 280]}, "conductivity_over_relaxation_time_by_axis_1e18_per_ohm_m_s": {"a": {"300 K": [290, 290, 280, 230], "600 K": [290, 290, 280, 230], "900 K": [290, 290, 290, 250]}, "b": {"300 K": [81, 81, 81, 84], "600 K": [80, 80, 80, 82], "900 K": [79, 79, 79, 80]}, "c": {"300 K": [470, 470, 470, 510], "600 K": [470, 470, 470, 510], "900 K": [470, 470, 480, 510]}}, "undoped_seebeck_coefficient_microvolt_per_K": {"300 K": 0, "600 K": 2, "900 K": -1}, "undoped_seebeck_coefficient_with_scattering_by_density_of_states_microvolt_per_K": {"300 K": -7, "600 K": -16, "900 K": -19}, "undoped_seebeck_coefficient_by_axis_microvolt_per_K": {"a": {"300 K": 14, "600 K": 29, "900 K": 31}, "b": {"300 K": -6, "600 K": -6, "900 K": -4}, "c": {"300 K": -7, "600 K": -13, "900 K": -20}}, "undoped_conductivity_over_relaxation_time_1e18_per_ohm_m_s": {"300 K": 280, "600 K": 280, "900 K": 280}, "undoped_conductivity_over_relaxation_time_by_axis_1e18_per_ohm_m_s": {"a": {"300 K": 290, "600 K": 290, "900 K": 290}, "b": {"300 K": 81, "600 K": 80, "900 K": 79}, "c": {"300 K": 470, "600 K": 470, "900 K": 470}}, "undoped_carriers_of_each_sign_per_cm3": {"300 K": 2.1e+21, "600 K": 2.1e+21, "900 K": 2.2e+21}, "fermi_level_above_the_conduction_band_bottom_eV": {"300 K": [0.53, 0.53, 0.54, 0.64], "600 K": [0.54, 0.54, 0.55, 0.64], "900 K": [0.54, 0.54, 0.55, 0.64]}, "conductivity_mass_in_electron_masses": {"300 K": [0.43, 0.43, 0.43, 0.43], "600 K": [0.43, 0.43, 0.43, 0.44], "900 K": [0.44, 0.44, 0.44, 0.44]}, "seebeck_mass_in_electron_masses": {"300 K": [0.86, 0.85, 0.83, 0.62], "600 K": [0.82, 0.82, 0.81, 0.76], "900 K": [0.86, 0.86, 0.86, 0.89]}, "highest_power_factor_over_relaxation_time_1e10_W_per_m_K2_s": {"600 K": 0.0043, "900 K": 0.73}, "doping_at_that_power_factor_per_cm3": {"600 K": 1e+21, "900 K": 1e+21}, "seebeck_coefficient_at_that_power_factor_microvolt_per_K": {"600 K": 0, "900 K": -5}, "overlap_of_these_bands_eV": 1.42}, "structure": {"cell": {"a": 4.727, "b": 17.349, "c": 4.608}, "sites": [["Ba", "4c", 0, 0.1055, 0.25], ["Pd", "4c", 0, 0.3126, 0.25], ["As", "4c", 0, 0.4619, 0.25], ["As", "4c", 0, 0.7498, 0.25]], "relaxed_in": "r²SCAN", "starting_structure": "a calculated one from the Materials Project"}, "ground_state": {"method": "r²SCAN", "program": "dft", "energy_above_hull_meV_per_atom": 0, "magnetic_order": "none"}, "notes_on_the_results": {"notes": ["The bands are r²SCAN's, corrected by a fit to HSE06's own levels at 66 k-points. Near the edges the fit misses a point that is left out of it by about 22 meV, on average.", "The bands have an overlap of 1.42 eV, against an overlap of 1.28 eV in r²SCAN with spin–orbit coupling. A narrow gap or an overlap can change much with the method, and these results with it. HSE06 was made self-consistent on a thin k-mesh, which can widen a narrow gap by about 0.05 eV.", "Within 0.3 eV of their bottom, the conduction bands have minima at a point near k = (0.4, 0, 0.08) (4 valleys). Here k is in the reciprocal axes of the conventional cell. Valleys with a barrier of under 15 meV between them count as one.", "BoltzTraP2 interpolated the bands from 768 k-points that symmetry leaves distinct, and misses further points in and around the overlap by about 11 meV.", "If the real crystal has a gap, even HSE06 may leave it too narrow or closed, since the structure was relaxed without one, which can move the bonds that set it.", "The undoped crystal's own electrons and holes change the coefficient by 10 μV/K or more up to 10²¹ per cm³ at 300 K, up to 10²¹ at 600 K and up to 10²¹ at 900 K, and the second set's often at heavier doping and lower temperature too. Those values, of which some even have their sign reversed, hang on the overlap, and on giving electrons and holes the same relaxation time.", "The undoped values hang on the overlap, and the coefficient above all on the assumption that electrons and holes have the same relaxation time. At 600 K the two sets disagree even in its sign, so the bands alone don't settle it.", "The highest power factor is sought among the dopings of 10¹⁷ to 10²¹ per cm³ that give the coefficient the carriers' own sign, and leave the Fermi level within 0.5 eV of the overlap. At 600 and 900 K it is still rising at one of those limits. At 300 K there is no such doping. At 600 and 900 K its coefficient is under 100 μV/K in size, so the carriers' own conduction of heat would leave a poor thermoelectric."]}, "run_times": {"this_property": ["r²SCAN+SOC single point with band energies, 13 runs (8 atoms, 270 k-points): from 16 s (bands at 9 k-points) to 70 s (bands at 84 k-points) on 16 vCPUs (AMD EPYC), summing to 7.2 min.", "Gaussian-process model of a hybrid's correction to the bands, 5 runs: 1 to 2 s each on 4 vCPUs (AMD EPYC), summing to 8 s.", "HSE06+SOC single point with band energies, 4 runs (8 atoms, 20 k-points, light settings): from 6.5 min to 9.7 min (both of those: bands at 13 k-points) on 16 vCPUs (AMD EPYC), summing to 33 min.", "BoltzTraP2, band interpolation and Boltzmann transport (8 atoms, 10 bands, 768 irreducible k-points): 34 s on 4 vCPUs (AMD EPYC).", "BoltzTraP2, band interpolation and search for valleys (8 atoms, 10 bands, 768 irreducible k-points): 25 s on 4 vCPUs (AMD EPYC).", "Together these used 11 vCPU-hours."]}}